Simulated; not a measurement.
{"formula": "LaScSn6", "space_group": "P4/mmm", "property": "plasma frequency and Fermi velocity", "method": {"name": "r²SCAN", "program": "The DFT code and BoltzTraP2 26.3.1", "known_error": "In our tests on 28 metals, its plasma frequencies missed the measured ones by 13% in the median and were mostly too high, most of all in the magnets Fe and FeSn, at 1.7 and 2.6 times the measured."}, "notes": ["BoltzTraP2 interpolated the bands from 1575 irreducible k-points. The sums over the Fermi surface are at 300 K, without spin–orbit coupling. The plasma frequency is Drude's, unscreened. All electrons are taken to have one mean free path λ, which isn't calculated. Correlations that make electrons heavier are left out.", "The remaining notes are on the crystal's structure and ground state.", "r²SCAN puts grey tin, the reference for Sn, about 0.1 eV per atom too far below white tin, the metal (against the real difference in Mehl et al., arXiv:2010.07168). So a metal's formation energy can be about 0.1 eV too high for each Sn atom, as our fit to measured intermetallics also finds, with a wide scatter. That changes its energy above the hull only where elemental Sn is a competing phase."], "structure": {"cell": {"a": 4.755, "c": 9.193}, "sites": [["La", "1a", 0, 0, 0], ["Sc", "1b", 0, 0, 0.5], ["Sn", "1c", 0.5, 0.5, 0], ["Sn", "1d", 0.5, 0.5, 0.5], ["Sn", "4i", 0, 0.5, 0.265]], "relaxed_in": "r²SCAN", "starting_structure": "a calculated one from the Alexandria database"}, "values": {"plasma_frequency_eV": 6.27, "rms_fermi_velocity_1e5_m_per_s": 8.37, "resistivity_times_mean_free_path_1e-16_ohm_m2": 11.4}, "ground_state": {"method": "r²SCAN", "program": "dft", "energy_above_hull_meV_per_atom": 69, "magnetic_order": "none"}, "notes_on_the_results": {"notes": ["On their own k-mesh, these sums have 0.56 states per eV and atom at the Fermi level.", "The resistivity times λ is 11.4 × 10⁻¹⁶ Ω m² in the ab plane and 11.5 along c, with a harmonic mean of 11.4."]}, "run_times": {"this_property": ["r²SCAN single point with band energies, 2 runs (8 atoms, 192 k-points): 16 s (bands at 50 k-points) and 19 s (bands at 108 k-points) on 4 vCPUs (AMD EPYC).", "r²SCAN single point with band energies, 7 runs (8 atoms, 192 k-points): from 8 s (bands at 320 k-points) to 32 s (bands at 1,575 k-points) on 16 vCPUs (AMD EPYC), summing to 1.7 min.", "BoltzTraP2, band interpolation and Boltzmann transport, 5 runs (8 atoms, 6 bands): from 7 s (50 irreducible k-points) to 21 s (1,575 irreducible k-points) on 4 vCPUs (Intel Xeon), summing to 56 s.", "Together these used 33 vCPU-minutes."]}}